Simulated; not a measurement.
{"formula": "Ca2Pd6Sn", "space_group": "P-3m1", "property": "orbital make-up of the electronic states", "method": {"name": "r²SCAN, with Löwdin's projections of the states", "program": "our DFT code", "known_error": "In our tests on 61 crystals, our DFT code and VASP agreed within 0.05 eV on a centre and 1 point on a share nine times in ten, but another choice of orbitals often changes a share by 10 to 60% of itself, and typically moves a centre by 0.1 eV, or by 0.3 for an early metal's d and 0.7 for a metal's p."}, "notes": ["Our DFT code projects the states on free atoms' orbitals, made orthogonal by Löwdin's method, and our own script averages over energy, so counts and shares are approximate.", "A shell's centre is the mean energy of the middle 80% of its filled states, over all its element's atoms, and its marks are the means around their 10% and 90% points. Its count includes its share of the bonds, so a formally empty shell has one too.", "Energies are from the Fermi level, and states are counted down to −12 eV, or −17 for Sn 5s and Sn 5p. A shell may have gaps between its marks, so its centre is a mean and needn't be a level. Weight in a distant band can pull a mark far out, and the centre too.", "Densities of states are of both spins, and are converged to about 5%, except beside narrow peaks and in dips. Those at the Fermi level are averaged over about 0.1 eV, so beside a steep edge they take in its tail.", "The rest of the states lies in shells that aren't named, such as most elements' outer s, or in no orbital, as between the atoms. Most metals' empty p shells aren't projected on, so their neighbours' counts and shares take in part of that weight.", "The empty d shell of Ca is projected on for the shares, and not for the counts.", "The d shell of Ca is wide enough to take in part of the neighbours' states, so its weight at the Fermi level can be too high.", "These states are calculated without spin–orbit coupling, which would split Sn 5p."], "structure": {"cell": {"a": 5.718, "c": 6.026}, "sites": [["Ca", "2d", "1/3", "2/3", 0.169], ["Pd", "6i", 0.1744, 0.8256, 0.6788], ["Sn", "1a", 0, 0, 0]], "relaxed_in": "r²SCAN", "starting_structure": "a calculated one from the Alexandria database"}, "values": {"filled_shells": {"Pd 4d": {"electrons_per_atom": 9.5, "centre_eV": -2.62, "lower_mark_eV": -4.1, "upper_mark_eV": -1.1}, "Sn 5s": {"electrons_per_atom": 1.4, "centre_eV": -8.09, "lower_mark_eV": -8.9, "upper_mark_eV": -1.8}, "Sn 5p": {"electrons_per_atom": 2.7, "centre_eV": -3.71, "lower_mark_eV": -5.0, "upper_mark_eV": -1.1}}, "states_at_the_fermi_level_per_eV_per_atom": 0.32, "mean_states_per_eV_per_atom_in_ranges_from_the_fermi_level": {"−1.5 to 0 eV": 0.99, "−0.3 to 0 eV": 0.37, "0 to 0.3 eV": 0.33, "0 to 1.5 eV": 0.34}, "shares_at_the_fermi_level_percent": {"Pd 4d": 37, "Sn 5p": 13, "Ca 3d": 12, "Sn 5s": 2, "the rest": 36}, "states_at_the_fermi_level_per_eV_per_atom_of_its_element": {"Ca 3d": 0.17, "Pd 4d": 0.18, "Sn 5s": 0.068, "Sn 5p": 0.38}}, "ground_state": {"method": "r²SCAN", "program": "our DFT code", "energy_above_hull_meV_per_atom": 60, "magnetic_order": "none"}, "notes_on_the_results": {"notes": ["Within 1.5 eV of the Fermi level the density of states, per eV and atom and averaged over about 0.1 eV, is highest (1.75) at the lower end of that range. Within 1.5 eV of the Fermi level it is lowest (0.14) at +1.25 eV."]}, "run_times": {"this_property": ["Our DFT code, r²SCAN single point with density of states, 2 runs (9 atoms, 294 k-points, 1,859-point k-mesh for the density of states): 9 s each on 16 vCPUs (AMD EPYC).", "Of these, the runs added for the analysis of the shells (methods run: r²SCAN) used 2.4 vCPU-minutes.", "Of these, the runs added for the analysis of the Fermi level (methods run: r²SCAN) used 2.4 vCPU-minutes.", "A calculation may also rest on runs that weren't added for it."]}}